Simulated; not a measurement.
{"formula": "C4H8Cl2O", "space_group": "C2/c", "property": "relaxed structure and formation energy", "method": {"name": "r²SCAN+rVV10", "program": "dft", "known_error": "On molecular and organic crystals with hydrogen in our tests, none with a Hubbard U, it put 14 formation energies 0.1 eV per atom below their measured enthalpies, and made volumes 5% too small, on average. Its competing phases and elements may have used any of our builds. Put on one zero, their energies agreed within 0.13 meV per atom in nine of ten, but about one magnetic run in fifty ended in another state."}, "notes": ["The hull is built from a list of measured and predicted phases of these elements, in the same method. Most of those were relaxed by a learned potential and then loosely by DFT, which in a few left the potential's cell as it was.", "The formation energy leaves out zero-point energy, which matters with so much hydrogen.", "The cohesive energy is relative to free atoms, and not to free molecules.", "An organic compound can lie far above the hull and still keep, since its bonds change only over high barriers.", "The groups are judged by their atoms' distances, and leave out bonds to metals.", "A label such as C1 counts that element's sites, in the structure's order.", "The formation energy is relative to graphite, H₂ molecules, O₂ molecules and Cl₂ molecules.", "Our list of phases has no other structure of this formula, so none was compared.", "In a crystal of molecules, the gap in r²SCAN+rVV10 was typically 35 to 45% narrower than by G₀W₀ in our tests."], "values": {"formation_energy_eV_per_atom": -0.337, "energy_above_hull_meV_per_atom": 156, "cohesive_energy_eV_per_atom": 4.0, "band_gap_eV": 4.13, "gap_is_direct": true, "least_direct_gap_eV": 4.13, "density_g_per_cm3": 1.41, "volume_Å3_per_atom": 11.24, "magnetic_order": "none", "covalent_groups_of_non_metals_per_formula_unit": {"C3H6O": 1, "CH2Cl2": 1}, "dimensions_of_bonding": 0, "is_polar": false, "nearest_neighbours_Å": {"C–H": 1.08, "C–O": 1.22, "C–Cl": 1.78}, "neighbours": {"C1": "1 O at 1.22 Å and 2 C at 1.49 and 1.50 Å", "C2 and C3": "3 H at 1.09 Å and 1 C at 1.49 to 1.50 Å", "C4": "2 H at 1.08 and 1.09 Å (114° apart) and 2 Cl at 1.78 Å (Cl–C–Cl 111°)", "H1, H2, H3, H4, H5, H6, H7 and H8": "1 C at 1.08 to 1.09 Å", "O": "1 C at 1.22 Å", "Cl1 and Cl2": "1 C at 1.78 Å"}, "lowest_mixture_of_other_formulas": [{"formula": "CH4", "space_group": "I-43m", "share_of_atoms": 0.333, "formation_energy_eV_per_atom": -0.258, "structure_is_from": "the Materials Project"}, {"formula": "(H3O)Cl", "space_group": "R3m", "share_of_atoms": 0.333, "formation_energy_eV_per_atom": -0.969, "structure_is_from": "the Materials Project"}, {"formula": "C", "share_of_atoms": 0.2}, {"formula": "HCl", "space_group": "Cmc2_1", "share_of_atoms": 0.133, "formation_energy_eV_per_atom": -0.632, "structure_is_from": "the Materials Project"}], "energy_above_that_mixture_meV_per_atom": 156}, "measured": ["The calculation began from the structure of COD 7207489 (Yufit and Howard, CrystEngComm, 2012, doi:10.1039/c2ce06526f).", "Measured: volume 12.37 Å³/atom (200 K, diffraction)."], "structure": {"cell": {"a": 13.864, "b": 8.218, "c": 13.059, "beta": 114.98}, "sites": [["C", "8f", 0.0182, 0.0261, 0.3801], ["C", "8f", 0.0685, 0.1385, 0.9059], ["C", "8f", 0.0896, 0.1689, 0.4305], ["C", "8f", 0.1998, 0.3941, 0.2376], ["H", "8f", 0.0098, 0.2346, 0.8694], ["H", "8f", 0.0485, 0.283, 0.397], ["H", "8f", 0.1113, 0.1548, 0.9972], ["H", "8f", 0.1286, 0.145, 0.8724], ["H", "8f", 0.1158, 0.1665, 0.5222], ["H", "8f", 0.1615, 0.1592, 0.4161], ["H", "8f", 0.1554, 0.282, 0.2291], ["H", "8f", 0.2147, 0.1224, 0.7285], ["O", "8f", 0.0771, 0.0438, 0.1785], ["Cl", "8f", 0.158, 0.4808, 0.1006], ["Cl", "8f", 0.1739, 0.4717, 0.8299]], "relaxed_in": "r²SCAN+rVV10", "before_relaxation": {"source": "a measured one from the Crystallography Open Database", "space_group": "C2/c", "cell": {"a": 14.583, "b": 8.221, "c": 13.924, "beta": 117.21}, "sites": [["C", "8f", 0.0207, 0.0211, 0.3834], ["C", "8f", 0.0697, 0.1425, 0.9065], ["C", "8f", 0.0901, 0.1645, 0.4255], ["C", "8f", 0.2003, 0.3968, 0.2301], ["H", "8f", 0.022, 0.219, 0.878], ["H", "8f", 0.055, 0.27, 0.403], ["H", "8f", 0.107, 0.161, 0.98], ["H", "8f", 0.111, 0.153, 0.875], ["H", "8f", 0.121, 0.171, 0.496], ["H", "8f", 0.136, 0.163, 0.398], ["H", "8f", 0.1657, 0.302, 0.2176], ["H", "8f", 0.2298, 0.11, 0.7363], ["O", "8f", 0.0715, 0.0382, 0.1676], ["Cl", "8f", 0.1628, 0.4881, 0.1034], ["Cl", "8f", 0.1677, 0.4798, 0.8137]]}}, "notes_on_the_results": {"notes": ["DFT reaches this structure both by itself and after a learned potential has taken the relaxation's first steps. No distortion of lower symmetry was looked for, except any that an order of spins or orbitals brings, so the crystal may be unstable against one.", "Its volume ends 9% smaller and its cell's c ends 6% shorter than in the measured structure from which it began. The calculation leaves out thermal and zero-point expansion.", "The strongest bonds, judged by their lengths, form separate C₃H₆O and CH₂Cl₂ groups, and the shortest contact between those is H–O at 2.20 Å. Between atoms other than H it is C–O at 3.07 Å.", "The relaxed crystal is itself among the listed phases, and the Materials Project or the COD lists a sample in its space group.", "No moments survive from a start with parallel spins.", "The band gap is direct, at the zone-boundary point k = (1, 0, 0). Here k is in the reciprocal axes of the conventional cell."]}, "run_times": {"relaxation_and_ground_state": ["The learned potential PET-MAD, first guess at the structure, which DFT may not use (60 atoms): 41 s on 4 vCPUs (AMD EPYC).", "r²SCAN+rVV10 single point, 2 runs (60 atoms, 15 k-points, spin-polarised): 8 to 10 s each on 16 vCPUs.", "r²SCAN+rVV10 relaxation, 4 runs (60 atoms): from 9 s (15 k-points, 7 steps) to 19 s (15 k-points, 14 steps) on 16 vCPUs (AMD EPYC), summing to 55 s.", "r²SCAN+rVV10 single point with band energies, 2 runs (60 atoms, 15 k-points): 6 s (bands at 28 k-points) and 10 s (bands at 59 k-points) on 16 vCPUs (AMD EPYC).", "Together these used 26 vCPU-minutes."]}}